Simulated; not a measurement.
{"formula": "CdInSbTe", "space_group": "R3m", "property": "Raman spectrum", "method": {"name": "harmonic modes at Γ, from force constants by displacements in r²SCAN+rVV10, and Born charges and Raman tensors by perturbation theory in r²SCAN, with Placzek's formula for a powder's areas at 532 nm and 300 K, off resonance", "program": "The DFT code, with our own scripts for the modes, their symmetries and their areas", "known_error": "In our tests on 40 insulators, half of 110 measured Raman lines were met within 1.4%, and nine in ten within 7%."}, "notes": ["Strongest means of largest area. Widths aren't calculated, and a narrow line may stand taller.", "Only a few kinds of bond are examined in naming a mode's motion, so it may also stretch others.", "The values leave out spin–orbit coupling.", "The remaining notes are on the crystal's structure and ground state.", "The ground state's two gaps alone don't show whether spin–orbit coupling has inverted the bands.", "Without spin–orbit coupling, a narrow gap in r²SCAN+rVV10 of a compound of Sb, Te, Hg or Tl can be too wide as well as too narrow.", "With spin–orbit coupling a gap in r²SCAN+rVV10 is usually too narrow, unless the bands are inverted, so it needn't be nearer the real one than the gap without."], "caution": "Some of these results are doubtful; see the notes after them.", "structure": {"cell": {"a": 4.605, "c": 22.666}, "sites": [["Cd", "3a", 0, 0, 0], ["In", "3a", 0, 0, 0.4961], ["Sb", "3a", 0, 0, 0.123], ["Te", "3a", 0, 0, 0.6217]], "relaxed_in": "r²SCAN+rVV10", "starting_structure": "a calculated one, made by putting other elements into a structure from the Materials Project or the Crystallography Open Database and relaxing it with the learned potential PET-OMat"}, "values": {"lines_allowed_by_symmetry": 6, "strongest_line_cm-1": null, "strongest_line_percent_of_area": null, "strongest_line_efficiency_1e-9_per_cm_per_sr": null, "total_efficiency_1e-9_per_cm_per_sr": null, "lines": [{"frequency_cm-1": 29, "symmetry": "E", "area_percent_of_strongest": null, "kinetic_energy_and_motion": "Cd 27%, In 26%, Sb 25%"}, {"frequency_cm-1": 115, "symmetry": "A1", "area_percent_of_strongest": null, "kinetic_energy_and_motion": "Cd 40%, Te 33%"}, {"frequency_cm-1": 135, "symmetry": "E", "area_percent_of_strongest": null, "kinetic_energy_and_motion": "Te 51%, Cd 49%"}, {"frequency_cm-1": 153, "symmetry": "A1", "area_percent_of_strongest": null, "kinetic_energy_and_motion": "In 42%, Te 37%"}, {"frequency_cm-1": 163, "symmetry": "A1", "area_percent_of_strongest": null, "kinetic_energy_and_motion": "Sb 52%, Cd 26%, In 19%; stretches Cd–Sb"}, {"frequency_cm-1": 182, "symmetry": "E", "area_percent_of_strongest": null, "kinetic_energy_and_motion": "In 50%, Sb 50%; stretches In–Sb"}], "optical_modes_by_where_symmetry_allows_them": {"Raman and infrared": "3A1 + 3E"}, "mean_electronic_permittivity": 10.96}, "ground_state": {"method": "r²SCAN+rVV10", "program": "dft", "energy_above_hull_meV_per_atom": 17, "magnetic_order": "none"}, "notes_on_the_results": {"notes": ["In r²SCAN+rVV10 the least direct gap is only 0.52 eV, under our limit of 0.7 eV, below which a response of third order depends strongly on the gap, and may not be converged. So the lines' areas are unsettled, and nothing that rests on them counts as a value.", "Its lines under 50 cm⁻¹ aren't counted among the strongest, in the shares or in the efficiencies. They lie close to the laser's own line, and their areas go nearly as the inverse square of an unsure frequency. As calculated, and in percent of the strongest line above 50 cm⁻¹, the area is under 1 at 29 cm⁻¹.", "By the unsettled areas, the line of largest area above 50 cm⁻¹, at 182 cm⁻¹ and of symmetry E, has an efficiency of 13153 × 10⁻⁹ per cm and steradian, and 78% of the area of all the transverse lines above 50 cm⁻¹. Together, they have 16942 × 10⁻⁹ per cm and steradian.", "With a least direct gap of only 0.52 eV in r²SCAN+rVV10, the Raman strengths are rough, and in our test a gap of 1.2 eV gave ZnO the wrong strongest line. They grow fast as a gap narrows, so any error in the gap shows in them, and a laser of 2.33 eV that is near the real gap, or above it, gives other strengths, by resonance.", "Polar modes are given at their transverse frequencies, with only the Raman area that is scattered within about 15 cm⁻¹ of those. Their longitudinal and oblique waves scatter at other frequencies, up to 191 cm⁻¹, and are left out of the lines, the total and the shares.", "A separate calculation of its harmonic spectrum, by frozen waves, found no imaginary mode at its own wavevectors."]}, "run_times": {"this_property": ["r²SCAN+rVV10 finite-difference Γ-point phonons with their ground state (4 atoms, 256 k-points): 78 s on 4 vCPUs (Intel Xeon 6975P-C).", "r²SCAN DFPT permittivity and Born charges with their ground state (4 atoms, 256 k-points, further k-points of its own for the field's response): 3.6 min on 4 vCPUs (Intel Xeon Platinum 8259CL).", "r²SCAN DFPT Raman tensors and χ⁽²⁾ with their ground state (4 atoms, 5×5×5 k-mesh, 12×12×12 k-mesh for the density and further k-points of its own for the field's response): 9.4 min on 16 vCPUs (AMD EPYC).", "Together these used 2.8 vCPU-hours."]}}